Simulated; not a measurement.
{"property": "how strain changes a point defect's energies", "host": "B20 CoSi", "formula": "CoSi", "defect": "Ag on a site of Co", "symbol": "Ag_Co", "method": "Plane-wave PAW DFT, in a supercell of 128 sites with 4×4×4 k-points, Methfessel–Paxton smearing of 0.2 eV and the defect's own symmetry, at 0 K and without vibrations, dispersion or spin–orbit coupling. It started on that site and was rattled and relaxed, and no other site was searched. PBEsol relaxed the atoms to 0.005 eV/Å without strain, and to 0.01 at each strain of the series. r²SCAN and RPBE each moved the atoms again, without strain. Each method has its own lattice and elastic constants, and its cutoff's middle is 390 eV in PBEsol, 570 eV in r²SCAN and 390 eV in RPBE. Each relaxed cell was searched for lower electronic states of that symmetry. A strained one starts from the unstrained structure and magnetic order, so another form may come lower under strain. Dipoles come from the stress less the perfect supercell's, averaged over the defect's own symmetry.", "known_error": "On about 4×4×4 k-points the main method (PBEsol, or RPBE in Fe, Co and Ni) missed 63 measured volumes of solutes and vacancies in elemental metals by just over 25% of their mean size on average, with every clear sign right, which narrowly fails a mark that was set beforehand. It was worst in iron and for both vacancies that were checked, whose contractions came out about twice the measured ones. No compound was checked. The series' departures from straight lines depend on the k-mesh, and are unsure.", "definitions": "Strain and stress are positive in tension. The conventional cell's a lies along x and its b in the plane of x and y, and tensors are listed as xx, yy, zz, yz, xz and xy. The elastic dipole is minus the formation energy's slope in the strain, with the atoms' chemical potentials fixed. The relaxation volume is that energy's slope in the pressure, where 1 Å³ is 6.24 meV/GPa. It's the crystal's change of volume at a fixed number of sites. An atom's listed neighbours are only its nearest, and may leave out bonds that are over about a tenth longer. Under biaxial strain the crystal is a film on the named plane with a free face, and under uniaxial stress a bar along the named direction with free sides, both by linear elasticity.", "notes": [], "host_crystal": {"space_group": "P2_13", "a_b_c_Å": {"PBEsol": [4.385, 4.385, 4.385], "r²SCAN": [4.382, 4.382, 4.382], "RPBE": [4.458, 4.458, 4.458]}, "volume_per_atom_Å3": {"PBEsol": 10.54, "r²SCAN": 10.52, "RPBE": 11.08}, "bulk_modulus_GPa": {"PBEsol": 241, "r²SCAN": 246, "RPBE": 208}, "elastic_constants_in_PBEsol_GPa": {"C11": 406, "C12": 159, "C44": 131}}, "structure_in_PBEsol": {"point_group_within_0.04_Å": "3", "in_words": "One Ag has 7 Si at 2.44 to 2.53 Å and 6 Co at 2.67 to 2.72 Å, and lies on a site of Co, which in the perfect crystal has 7 neighbours at a mean 2.35 Å.", "nearest_atoms_Å": ["Ag 0.00 0.00 0.00", "Si -1.41 -1.41 -1.41", "Si 0.06 0.88 -2.30", "Si 0.88 -2.30 0.06", "Si -2.30 0.06 0.88", "Si 2.36 0.03 0.92", "Si 0.03 0.92 2.36", "Si 0.92 2.36 0.03", "Co 2.17 0.91 -1.28", "Co 0.91 -1.28 2.17", "Co -1.28 2.17 0.91", "Co 0.87 -1.31 -2.21", "Co -2.21 0.87 -1.31", "Co -1.31 -2.21 0.87"]}, "Bader_charges_and_volumes_in_PBEsol": "Ag -0.54 e and 14.2 Å³; the perfect host's Co -0.54 e and 11.1 Å³; the perfect host's Si +0.54 e and 10.0 Å³", "elastic_dipole_eV": {"PBEsol": [12.8, 12.8, 12.8, 1.3, 1.3, 1.3], "r²SCAN": [13.7, 13.7, 13.7, 1.4, 1.4, 1.4], "RPBE": [12.0, 12.0, 12.0, 1.2, 1.2, 1.2]}, "relaxation_volume_Å3": {"PBEsol": 8.5, "r²SCAN": 8.9, "RPBE": 9.3}, "slopes_of_the_formation_energy": {"meV_per_%_of_biaxial_strain": {"(0 0 1)": {"PBEsol": -156, "r²SCAN": -169, "RPBE": -145}}, "meV_per_%_of_strain_under_uniaxial_stress": {"[1 0 0]": {"PBEsol": -56, "r²SCAN": -61, "RPBE": -52}}}, "agreement_of_the_methods": "Each of the defect's volumes and slopes has 3 methods. Of the 3 that aren't close to zero, they agree on every sign, and their range is a median 14% of the largest size.", "series_in_PBEsol": {"hydrostatic_pressure": {"volume_change_%": [-1.5, 0.0, 1.5], "pressure_GPa": [3.76, 0.0, -3.48], "defect": {"change_in_formation_energy_meV": [196, 0, -188], "mean_distance_from_Ag_to_its_7_nearest_Si_Å": [2.476, 2.491, 2.505]}}, "biaxial_strain_on_(0 0 1)": {"strain_%": [-2.0, -1.0, 0.0, 1.0, 2.0], "stress_GPa": [-9.63, -4.6, 0.0, 4.21, 8.05], "volume_change_per_unit_strain": 1.22, "defect": {"change_in_formation_energy_meV": [330, 160, 0, -151, -292], "mean_distance_from_Ag_to_its_7_nearest_Si_Å": [2.469, 2.48, 2.491, 2.502, 2.514]}}, "uniaxial_stress_along_[1 0 0]": {"strain_%": [-1.0, 0.0, 1.0], "stress_GPa": [-3.31, 0.0, 3.02], "volume_change_per_unit_strain": 0.44, "defect": {"change_in_formation_energy_meV": [58, 0, -54], "mean_distance_from_Ag_to_its_7_nearest_Si_Å": [2.487, 2.491, 2.495]}}}, "run_times": ["PBEsol relaxation, in the DFT code (128 atoms): 23 s on 32 vCPUs (AMD EPYC).", "PBEsol relaxation and search for lower states of the perfect supercell, in the DFT code (128 atoms): 75 s on 32 vCPUs (AMD EPYC).", "PBEsol relaxation and search for lower states, in the DFT code (128 atoms): 184 s on 32 vCPUs (AMD EPYC).", "PBEsol relaxations and searches for lower states under strain of the perfect supercell, in the DFT code, 3 runs (128 atoms): 165 to 366 s each on 32 vCPUs (AMD EPYC).", "PBEsol relaxations and searches for lower states under strain, in the DFT code, 3 runs (128 atoms): 600 to 1,269 s each on 32 vCPUs (AMD EPYC).", "r²SCAN relaxation and search for lower states of the perfect supercell, in the DFT code (128 atoms): 139 s on 32 vCPUs (AMD EPYC).", "r²SCAN relaxation and search for lower states, in the DFT code (128 atoms): 588 s on 32 vCPUs (Intel Xeon).", "RPBE relaxation and search for lower states of the perfect supercell, in the DFT code (128 atoms): 73 s on 32 vCPUs (AMD EPYC).", "RPBE relaxation and search for lower states, in the DFT code (128 atoms): 280 s on 32 vCPUs (Intel Xeon)."]}